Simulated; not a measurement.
{"material": "amorphous TiZrO₄ on InAlAs₂", "family": "amorphous insulators on silicon, germanium and other cubic channels", "design": {"channel": "InAlAs2", "host": "Ti", "guest": "Zr", "share": 0.5, "nitrogen": 0}, "what": "band alignment of amorphous TiZrO₄ and InAlAs₂(001), as the mean of 10 stacks", "method": "A stack is periodic, with two abrupt interfaces on InAlAs₂(001), and has no native oxide, interlayer, hydrogen or fixed charge. Both of the channel's faces end in Al and In. The insulator has just enough extra anions to take the electrons of the faces' cut bonds. The channel is an unstrained, ordered cell of eight atoms, and not a random alloy. The insulator was melted and quenched between the faces by the learned potential PET-MAD, with every mass set to 25 u, under restraints that keep the channel whole, its back bonds free of anions, the anions apart and the film unpolarised. Then r²SCAN relaxed it for up to about eight steps at one k-point, with the channel's inner planes held, and lined up the two sides by the potentials at their atoms. The insulator's edges are medians over 6 cells of the glass alone, which PET-MAD quenched and r²SCAN relaxed. They are from PBE0 with 1/ε∞ of exact exchange, in one snapshot of PET-MAD's zero-point and 300 K vibrations. The channel's edges are HSE06's at r²SCAN's lattice, with the valence edge raised as spin–orbit coupling raises r²SCAN's. The code is our DFT code, but for the channel's lattice and spin–orbit shift and the glass's ε∞, which are VASP's. The optical permittivity is from r²SCAN in VASP.", "check_against_measurements": {"summary": "This method failed its check, against internal photoemission from one group on 12 channels and photoemission from seven groups on silicon. Between channels, a change in the insulator's conduction edge over the channel's valence edge was 0.68 eV off (root mean square), where 0.5 was allowed and predicting no change gives 0.70. A change of insulator was 0.69 eV off for electrons, against 0.64, and 0.87 for holes, against 0.92. Without silica, both were about twice as far off as predicting no change. Against internal photoemission, the conduction edges of insulators other than silica lay 0.5 eV too low on silicon, on average, and 0.5 eV too high on germanium. Barriers for holes were 0.7 eV too high on average, and Al₂O₃'s and HfO₂'s on silicon 0.9 to 2.3 eV too high. Nine of the alloy channels weren't compared, SiGe among them. The channel's gap, which the barrier for electrons subtracts, is unchecked, as are the density, the permittivity and the bonds.", "properties": {}}, "caveats": ["The potential feels no long-range field, and it sets where the ions near the interface end up, and so the interface's dipole. Melting eight pairs again in r²SCAN moved their mean barriers by up to 0.7 eV, and the standard errors leave that out.", "A stack has a gap if r²SCAN gives it over 0.3 eV at its one k-point. The others are averaged in, and the mean is unsound if they are the majority.", "By our own rule, a cell is partly crystallised if its cations' strongest Bragg peak is over half a perfect crystal's. Glassy ones have 0.15 to 0.4 of it, and some lie between.", "The hybrid's gaps of these glasses can miss those of real films by about 2 eV either way. Silica's is 9.9 eV against a measured 8.9 (Afanas'ev and Stesmans, 2000)."], "percent_of_stacks_with_a_gap": 100.0, "channel_gap_ev": 1.361, "values": {"electron_barrier_ev": 0.778, "hole_barrier_ev": 2.897, "insulator_gap_ev": 5.036, "density_g_cm3": 4.289, "optical_permittivity": 4.565}, "standard_errors_of_sampling": {"electron_barrier_ev": 0.082, "hole_barrier_ev": 0.088, "insulator_gap_ev": 0.093, "density_g_cm3": 0.051, "optical_permittivity": 0.06}, "standard_deviation_between_stacks_ev": 0.191, "with_the_glass_edges_from": {"r2scan": {"electron_barrier_ev": 0.018, "hole_barrier_ev": 2.164}, "hse06": {"electron_barrier_ev": 0.505, "hole_barrier_ev": 2.847}, "dielectric_dependent_pbe0_at_rest": {"electron_barrier_ev": 0.74, "hole_barrier_ev": 3.048}}, "partly_crystallised_but_counted_with_the_rest": {"stacks": "0 of 10", "cells_of_the_glass": "0 of 6"}, "definitions": "The barrier for holes is the channel's valence edge less the insulator's, and that for electrons is the insulator's conduction edge less the channel's. By our own rule, the glass's valence edge passes over one filled level for every 20 anions, which in oxides usually puts it 0.2 to 0.7 eV under the highest, and with nitrogen can put it further. Its conduction edge passes over up to as many empty levels that are spread over fewer than ten atoms.", "run_times": ["r²SCAN and HSE06 on the channel's crystal in our DFT code (8 atoms): 322 s on 16 vCPUs (Intel Xeon).", "melt, quench and vibrations of the glass with PET-MAD, 6 runs (102 atoms): 2,194 to 2,391 s each on 4 vCPUs (AMD EPYC).", "r²SCAN relaxation of the glass in our DFT code, 6 runs (102 atoms): 197 to 499 s each on 16 vCPUs (AMD EPYC, Intel Xeon).", "levels of the glass in our DFT code, once with HSE06 and twice with dielectric-dependent PBE0, 6 runs (102 atoms): 235 to 351 s each on 16 vCPUs (AMD EPYC, Intel Xeon).", "melt and quench of the insulator on the channel with PET-MAD, 10 runs (238 atoms): 1,119 to 3,636 s each on 16 vCPUs (AMD EPYC).", "r²SCAN relaxation of the stack in our DFT code, 10 runs (238 atoms): 207 to 427 s each on 16 vCPUs (AMD EPYC, Intel Xeon)."]}